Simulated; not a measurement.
{"formula": "Rb3YPu2Te6", "space_group": "C2/m", "property": "magnetic ground state among collinear orders", "method": {"name": "r²SCAN+rVV10", "program": "dft", "known_error": "On compounds of Ce, Yb and the actinides in our tests, it told rightly whether a magnet has a net moment or is an antiferromagnet in 29 of 41, and gave moments to 30 of 43 that have no magnetic order."}, "notes": ["The moments are spins alone, and a site's is that within a sphere whose radius is about 0.4 of its atom's shortest bond.", "A label such as Te1 counts that element's sites, in the structure's order.", "The values with spin–orbit coupling rest on a further run, with no atom moved and the spins started along c. All the others leave it out. A small change in an actinide's spin doesn't show that the coupling matters little.", "A partly filled 5f shell has several states in r²SCAN, and a calculation can end in one that is up to 0.1 eV per atom above the lowest, with another gap and another ranking of the magnetic orders.", "The moments on plutonium are the spins alone, without the orbital moment, which opposes the spin and is usually as large or larger. The real moments on plutonium, and their order, may be quite different, or they may vanish. With five 5f electrons plutonium's real moment is about 1 μB at most, and with six it is zero, so a larger spin here doesn't mean a larger real moment.", "With moments on an open 5f shell, the gap in r²SCAN+rVV10 was typically one to two thirds of HSE06's in our tests, both without spin–orbit coupling, which may narrow them."], "caution": "Some of these results are doubtful; see the notes after them.", "structure": {"cell": {"a": 7.919, "b": 13.733, "c": 8.79, "beta": 107.45}, "sites": [["Rb", "2a", 0, 0, 0], ["Rb", "4g", 0, 0.3317, 0], ["Y", "2d", 0, 0.5, 0.5], ["Pu", "4h", 0, 0.1664, 0.5], ["Te", "4i", 0.2402, 0, 0.704], ["Te", "8j", 0.2319, 0.3359, 0.7029]], "relaxed_in": "r²SCAN+rVV10", "starting_structure": "a calculated one from the Alexandria database"}, "values": {"magnetic_order": "antiferromagnetic", "kind_of_order_is_decided_in_this_method": false, "net_moment_μB_per_formula_unit": 0.0, "site_moments_μB": {"Pu": [4.97, -4.97], "Te1": [0.05, -0.05], "Te2": [0.05, -0.05, 0.0]}, "with_spin_orbit": {"sizes_of_spin_moments_μB": {"Pu": 4.79}}, "without_it_on_the_same_k_points": {"sizes_of_spin_moments_μB": {"Pu": 4.97}}}, "ground_state": {"method": "r²SCAN+rVV10", "program": "dft", "energy_above_hull_meV_per_atom": 0}, "notes_on_the_results": {"notes": ["The lowest orders lie so close that the rougher and the final runs rank them differently, so the kind of order isn't decided.", "By their coarse meshes of k-points, the list's energies can be several meV off.", "Spins are opposed in 1/3 of the Pu–Pu pairs at 4.57 Å. The spins form (110) layers 2.2 to 4.4 Å apart, two up and two down.", "This is the lowest state found from ten collinear starts. The list's distances and energies, per Pu, are from rougher runs with fewer k-points, on the structure relaxed from parallel spins. With the two compared states relaxed and with the full k-points, this state lies 1.1 meV per Pu below parallel spins. The order that is lowest in the list ends 0.3 meV per Pu above this one. The list leaves out further states, from +2.5 up.", "In its magnetic order, a distortion strains the crystal by up to 0.5%, which is averaged out in the structure that is given.", "The ground state's band edges weren't searched for again with spin–orbit coupling, so its gap with that may be too wide."]}}